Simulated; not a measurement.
{"formula": "KGdP4O12", "space_group": "C2/c", "property": "magnetocrystalline anisotropy and orbital moments", "method": {"name": "r²SCAN with spin–orbit coupling, in the projected form, by second variation, and then self-consistently", "program": "dft", "known_error": "On insulators of Gd and Eu in our tests, the results that passed our checks missed the measured anisotropy by up to 0.4 meV for each such atom. r²SCAN has no unique form for spins that can tilt. On 60 random magnets with small cells, in the DFT code but with older PAW data and coarser k-meshes, the spin–orbit part in its multicollinear form, which we trust less, differed from the projected form's by a median of 21%, and had the other sign for 6."}, "notes": ["These values belong to the calculated collinear order, which may well not be the real one, and another order would have others.", "A half-filled f shell has next to no orbital moment, so its own anisotropy is small. In our tests on gadolinium and on compounds of it and of europium, the results that passed our checks missed the measured anisotropy by up to 0.4 meV for each such atom in insulators, in r²SCAN, and by up to 1.8 in metals, in PBEsol.", "The anisotropy is for 0 K, and includes the dipolar energy. We haven't tested the orbital moments against measurements.", "The remaining notes are on the crystal's structure and ground state.", "The gap in r²SCAN is typically 20 to 30% too narrow, by our tests.", "r²SCAN can choose the wrong magnetic order, or give one to a crystal that really has none."], "caution": "Some of these results are doubtful; see the notes after them.", "values": {"anisotropy_constant_MJ_per_m3": 0.07, "anisotropy_energy_meV_per_magnetic_atom": 0.1, "easy_axis": "[1 0 0.10]", "direction_is_clear_of_the_known_error": false, "spin_magnetisation_T": 0.34, "orbital_moments_μB": {"spins along [1 0 0.10]": {"Gd": 0.014}, "spins along [0.32 0 1]": {"Gd": 0.013}}}, "structure": {"cell": {"a": 7.847, "b": 12.37, "c": 10.522, "beta": 110.78}, "sites": [["K", "4e", 0, 0.1837, 0.25], ["Gd", "4e", 0, 0.8805, 0.25], ["P", "8f", 0.0422, 0.3285, 0.9991], ["P", "8f", 0.2179, 0.4771, 0.4399], ["O", "8f", 0.0588, 0.2429, 0.5983], ["O", "8f", 0.0688, 0.428, 0.9125], ["O", "8f", 0.0948, 0.3722, 0.4293], ["O", "8f", 0.1491, 0.0126, 0.4184], ["O", "8f", 0.2117, 0.2989, 0.1138], ["O", "8f", 0.2196, 0.0264, 0.6771]], "relaxed_in": "r²SCAN", "starting_structure": "a measured one from the Crystallography Open Database"}, "ground_state": {"method": "r²SCAN", "program": "dft", "energy_above_hull_meV_per_atom": 0, "magnetic_order": "ferromagnetic", "kind_of_order_is_decided_in_this_method": false}, "notes_on_the_results": {"notes": ["Spin–orbit coupling is added to the collinear state by second variation, and then self-consistently. In r²SCAN the spin moments within atomic spheres are Gd 6.89 μB. Without spin–orbit coupling, and on a rough k-mesh, the gap is about 5.0 eV. With the coupling, the narrowest in the self-consistent runs is 4.84 eV.", "The easiest direction comes out as [1 0 0.10]. Spins along [0.32 0 1] cost 0.105 meV per magnetic atom more, and along b, the hardest, 0.106. The barrier between the first two is K = 0.070 MJ/m³. K is less than semilocal functionals can miss by for half-filled f shells, so which direction is easier isn't settled.", "In meV per magnetic atom, the energy along [0.32 0 1] less that along [1 0 0.10] is made of +0.118 from spin–orbit coupling in second variation, +0.000 from making it self-consistent and −0.013 from the dipolar fields between the atoms (without a sample's shape). Half the change in each element's spin–orbit energy is K +0.000, Gd +0.123, P −0.002, O −0.001. That splits what two elements cause together equally between them, and would add up to the first part if second order were exact.", "Orbital moments are means over a site's atoms, projected on orthogonalised (Löwdin) atomic orbitals, in second variation, and positive where parallel to the atom's spin.", "The anisotropy field 2|K|/M would be 0.52 T and the hardness 0.87, but no field, magnetic hardness or energy product is given as a value, since K's sign isn't settled.", "The dipolar part is summed over the spin density of the run without spin–orbit coupling. It leaves out each atom's field on itself, taking an atom to be all the points that lie nearest to it.", "In its projected form, r²SCAN sees the spin density only along the direction that is being tested, so a tilt of the spins away from that direction has no exchange field.", "The finest k-mesh has 192 points, with a smearing of 0.05 eV. The directions are compared by their free energies at that smearing. The PAW data and the cutoff, of 594 eV, are the defaults of the DFT code.", "The remaining notes are on the crystal's structure and ground state.", "The magnetic order is undecided, since the lowest states are too close to rank with confidence."]}, "run_times": {"this_property": ["r²SCAN single point (36 atoms, 24 k-points, spin-polarised): 14 s on 16 vCPUs (Intel Xeon).", "NumPy and SciPy, dipolar sum over the spin density: 30 s on 16 vCPUs (Intel Xeon).", "r²SCAN single point with force-theorem magnetic anisotropy, continued from the converged state, 2 runs (36 atoms, 24 k-points, spin-polarised): 55 s and 2.6 min (192-point k-mesh for the non-self-consistent bands) on 16 vCPUs (Intel Xeon).", "r²SCAN+SOC single point, 4 runs (36 atoms, 192 k-points, non-collinear): 3.9 to 8.2 min each on 16 vCPUs (Intel Xeon), summing to 21 min.", "Together these used 6.9 vCPU-hours."]}}